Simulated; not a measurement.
{"formula": "Ag7AuF12", "space_group": "Immm", "property": "band gap", "method": {"name": "HSE06, without phonons or spin–orbit coupling", "program": "dft", "known_error": "In our tests HSE06 and r²SCAN disagreed on which magnets are half-metals, as on Co₂MnSi and Co₂FeSi, and we have no test of one spin's gap against measurement."}, "notes": ["HSE06 exaggerates a metal's splitting of the spins, and can make a half-metal of one that really has no such gap, or no moments.", "The calculation keeps the crystal's symmetry, so it could miss a gap that needs orbitals or charges to order, or atoms to pair.", "The remaining notes are on the crystal's structure and ground state.", "Without a U, r²SCAN can turn an insulating oxide or halide with moments into a metal.", "r²SCAN can give a metal moments that are too large, or that the real one lacks, and can choose the wrong order."], "caution": "The crystal's structure or ground state is in some doubt; see the notes after the results.", "structure": {"cell": {"a": 8.261, "b": 8.308, "c": 8.991}, "sites": [["Ag", "2a", 0, 0, 0], ["Ag", "2b", 0, 0.5, 0.5], ["Ag", "2c", 0.5, 0.5, 0], ["Ag", "8k", 0.25, 0.25, 0.25], ["Au", "2d", 0.5, 0, 0.5], ["F", "8l", 0, 0.2374, 0.3406], ["F", "8m", 0.3288, 0, 0.3491], ["F", "8n", 0.1845, 0.1709, 0]], "relaxed_in": "r²SCAN", "starting_structure": "a calculated one from the Alexandria database"}, "values": {"band_gap_eV": 0.0, "gap_of_one_spin_eV": 1.5, "sizes_of_the_largest_moments_within_atomic_spheres_μB": {"Ag": 0.57}}, "ground_state": {"method": "r²SCAN", "program": "dft", "energy_above_hull_meV_per_atom": 60, "band_gap_eV": 0.0, "band_gap_with_spin_orbit_eV": 0.0, "magnetic_order": "ferrimagnetic"}, "notes_on_the_results": {"notes": ["It is a half-metal in HSE06: the spin of the negative moments has a gap of 1.50 eV, with the Fermi level about 0.5 eV above the gap's lower edge.", "In r²SCAN it isn't a half-metal.", "The remaining notes are on the crystal's structure and ground state.", "The crystal's relaxation moved far from the starting structure.", "The crystal's relaxation began in space group Im-3 with 20 atoms in the primitive cell, and didn't keep that symmetry."]}, "run_times": {"this_property": ["HSE06 single point with band energies (20 atoms, 4×4×4 k-mesh, bands at 3 k-points, spin-polarised): 3.4 min on 16 vCPUs (Intel Xeon).", "HSE06 single point with band energies (20 atoms, 4×4×4 k-mesh, bands at 3 k-points, spin-polarised): 3.9 min on 32 vCPUs (Intel Xeon).", "PBEsol+U single point, 2 runs (20 atoms, 2×2×2 k-mesh, spin-polarised): 11 s each on 4 vCPUs (Intel Xeon).", "PBEsol+U search for the lowest filling of the orbitals (20 atoms, 2×2×2 k-mesh, spin-polarised, light settings): 17 s on 4 vCPUs (Intel Xeon).", "Together these used 3.0 vCPU-hours."]}}